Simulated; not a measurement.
{"formula": "BaZrO3", "space_group": "Pm-3m", "property": "the electronic and static permittivities, Born charges and optical vibrations at Γ", "method": {"name": "the dielectric response, starting from the crystal as relaxed in RPBE", "program": "our DFT code", "run_in": "RPBE", "as_run": ["Our DFT code calculated the response to a field and the vibrations at Γ by perturbation theory in RPBE, for the relaxed crystal."], "by_quantity": ["birefringence: RPBE, of the electrons alone, at long wavelengths; in size", "refractive index: RPBE, of the electrons alone, at long wavelengths"], "in_general": "Perturbation theory gives the electronic permittivity and, except in most magnets, the Born charges. Where it can't take the ground state's functional, another stands in. Harmonic vibrations give the ions' part. Against measurements, r²SCAN's electronic permittivity was typically 5% off (HSE06's 2%), at worst 31% high or 66% low, and the top frequency 3%. Across 120 crystals, r²SCAN's static permittivity was typically 4% off below 20, and 21% above. Our DFT code gives the electrons' response and force constants. A repeat uses VASP. Our own scripts take slopes where runs give only forces or Berry phases, impose symmetry and sum rules, find the modes, and apply Gonze and Lee's formulas."}, "notes": ["Our DFT code calculated the response to a field and the vibrations at Γ by perturbation theory in RPBE, for the relaxed crystal."], "values": {"electronic_permittivity": 4.85, "static_permittivity": 106.3, "refractive_index": 2.201, "birefringence": 0, "lowest_optical_vibration_at_Γ_in_cm⁻¹": 79, "highest_vibration_at_Γ_without_the_longitudinal_shift_in_cm⁻¹": 447, "highest_vibration_at_Γ_with_the_longitudinal_shift_in_cm⁻¹": 638}, "structure": {"cell": {"a": 4.261}, "sites": [["Ba", "1a", 0, 0, 0], ["Zr", "1b", 0.5, 0.5, 0.5], ["O", "3c", 0, 0.5, 0.5]], "relaxed_in": "RPBE", "starting_structure": "a measured one from the Crystallography Open Database"}, "notes_on_the_results": {"notes": ["Electronic permittivity ε∞, with the ions held: 4.85. Well below the gap and above the vibrations, the mean gives a refractive index of 2.201.", "Born charges in e, as means over directions: Ba +2.75, Zr +6.13, O −2.96 (principal values −4.89, −1.99 and −1.99).", "Static permittivity, with the ions free and the cell held: 106. Of the 101 that the ions add to the mean, 71.7 comes from the vibration at 79 cm⁻¹ (kinetic energy 52% O and 41% Ba) and 28.0 from that at 165 cm⁻¹ (60% Zr and 31% O). The polar vibrations' mean frequency, weighted by what each adds and taken over inverse squares, is 90 cm⁻¹.", "Optical vibrations at Γ, without the longitudinal shift, in cm⁻¹: 79* (×3), 165* (×3), 192 (×3), 447* (×3). Those marked * are infrared-active. The lowest one's kinetic energy is 52% O and 41% Ba, and the highest one's 100% O. With the field that a long polar wave brings, the highest frequency in any direction is 638 cm⁻¹, and that vibration's kinetic energy is 86% O and 12% Zr."]}, "run_times": {"this_calculation": ["Our DFT code, RPBE DFPT Γ-point phonons, permittivity and Born charges with their ground state (5 atoms, 108 k-points, 144-point k-mesh for the field's response in a reduced basis): 25 s on 4 vCPUs (Intel Xeon)."]}}